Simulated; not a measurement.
{"formula": "CAs2O5", "space_group": "P1", "property": "electric field gradients and quadrupole couplings", "method": {"name": "r²SCAN+rVV10", "program": "dft", "known_error": "In our tests on 74 crystals, 83 quadrupole couplings of various elements lay typically 10% from the measured ones, and within 25% four times in five, though small ones can be far off."}, "notes": ["The gradients are for atoms at rest. Vzz is the tensor's principal value of largest size. A coupling is the size of eQVzz/h, for the isotope's tabulated quadrupole moment Q (Stone, IAEA, INDC(NDS)-0833, 2021). A site's number counts its element's sites in the structure's order.", "The remaining notes are on the crystal's structure and ground state.", "The gap in r²SCAN+rVV10 is typically 20 to 30% too narrow, by our tests."], "caution": "Some of these results are doubtful; see the notes after them.", "values": {"sites": {"C": {"Vzz_1e21_V_per_m2": 2.42, "asymmetry": 0.95}, "As1": {"Vzz_1e21_V_per_m2": -27.0, "asymmetry": 0.4, "Vzz_axis": "at 51° to its shortest bond (to O)", "isotope": "75As", "quadrupole_coupling_size_MHz": 203, "highest_NQR_line_MHz": 104}, "As2": {"Vzz_1e21_V_per_m2": -26.6, "asymmetry": 0.42, "Vzz_axis": "at 52° to its shortest bond (to O)", "isotope": "75As", "quadrupole_coupling_size_MHz": 200, "highest_NQR_line_MHz": 103}, "O1": {"Vzz_1e21_V_per_m2": 14.5, "asymmetry": 0.85, "isotope": "17O", "quadrupole_coupling_size_MHz": 8.98, "highest_NQR_line_MHz": 2.44}, "O2": {"Vzz_1e21_V_per_m2": 12.5, "asymmetry": 0.25, "isotope": "17O", "quadrupole_coupling_size_MHz": 7.75, "highest_NQR_line_MHz": 2.3}, "O3": {"Vzz_1e21_V_per_m2": 11.6, "asymmetry": 0.71, "isotope": "17O", "quadrupole_coupling_size_MHz": 7.17, "highest_NQR_line_MHz": 1.99}, "O4": {"Vzz_1e21_V_per_m2": 11.1, "asymmetry": 0.72, "isotope": "17O", "quadrupole_coupling_size_MHz": 6.88, "highest_NQR_line_MHz": 1.91}, "O5": {"Vzz_1e21_V_per_m2": -13.3, "asymmetry": 0.39, "isotope": "17O", "quadrupole_coupling_size_MHz": 8.22, "highest_NQR_line_MHz": 2.4}}}, "structure": {"cell": {"a": 4.555, "b": 4.905, "c": 5.516, "alpha": 93.15, "beta": 98.22, "gamma": 112.85}, "sites": [["C", "1a", 0, 0, 0], ["As", "1a", 0.0917, 0.5848, 0.6876], ["As", "1a", 0.4907, 0.0716, 0.3781], ["O", "1a", 0.0308, 0.7403, 0.9819], ["O", "1a", 0.2173, 0.2023, 0.1733], ["O", "1a", 0.1822, 0.9291, 0.5587], ["O", "1a", 0.6793, 0.4418, 0.5317], ["O", "1a", 0.7879, 0.0506, 0.8745]], "relaxed_in": "r²SCAN+rVV10", "starting_structure": "a calculated one from the Alexandria database"}, "ground_state": {"method": "r²SCAN+rVV10", "program": "dft", "energy_above_hull_meV_per_atom": 57, "magnetic_order": "none"}, "notes_on_the_results": {"notes": ["By Löwdin's projections, As1's p orbital along the axis of Vzz holds 0.91 electrons, and the two across it 0.55 each on average; As2's p orbital along the axis of Vzz holds 0.93 electrons, and the two across it 0.56 each on average. These counts move charge from anions to cations, so they compare only between sites with like neighbours, and to about 0.03 electron. In our tests such counts followed large changes of a gradient, but not always those of about 10%.", "Where the asymmetry is near 1, Vzz's sign and axis say little.", "The remaining notes are on the crystal's structure and ground state.", "The crystal's relaxation moved far from the starting structure."]}, "run_times": {"this_property": ["r²SCAN+rVV10 single point with electric field gradients (8 atoms, 378 k-points): 11 s on 16 vCPUs (AMD EPYC).", "r²SCAN+rVV10 single point (8 atoms, 378 k-points): 15 s on 16 vCPUs (AMD EPYC).", "Together these used 6.9 vCPU-minutes."]}}